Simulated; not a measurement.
{"formula": "Hf2TiPd9", "space_group": "P4/mmm", "property": "magnetic ground state among collinear orders", "method": {"name": "r²SCAN", "program": "dft", "known_error": "On metals with no moment on V to Ni or in an f shell in our tests, it told rightly whether a magnet has a net moment or is an antiferromagnet in 4 of 7, gave moments to 7 of 18 that have no magnetic order, and made weak magnets' moments several times too large. Its competing phases and elements may have used any of our builds. Put on one zero, their energies agreed within 0.13 meV per atom in nine of ten, but about one magnetic run in fifty ended in another state."}, "notes": ["The moments are spins alone, and a site's is that within a sphere whose radius is about 0.4 of its atom's shortest bond.", "The values with spin–orbit coupling rest on a further run, with no atom moved and the spins started along c. All the others leave it out.", "The polarisation is averaged over about 0.1 eV."], "caution": "Some of these results are doubtful; see the notes after them.", "values": {"magnetic_order": "ferromagnetic", "kind_of_order_is_decided_in_this_method": false, "net_moment_μB_per_formula_unit": 0.3, "magnetisation_T": 0.019, "site_moments_μB": {"Ti": 0.34}, "spin_polarisation_at_fermi_level_percent": 71, "with_spin_orbit": {"sizes_of_spin_moments_μB": {"Ti": 0.34}, "net_spin_moment_μB_per_formula_unit": 0.31}, "without_it_on_the_same_k_points": {"sizes_of_spin_moments_μB": {"Ti": 0.34}, "net_spin_moment_μB_per_formula_unit": 0.31}, "list_of_orders": [{"order": "spins opposed in none of the Ti–Ti pairs at 3.95 Å and all at 11.85 Å", "energy_meV_per_magnetic_atom": -1.1}, {"order": "spins opposed in all of the Ti–Ti pairs at 3.95 Å and none at 11.85 Å", "energy_meV_per_magnetic_atom": -0.6}, {"order": "spins opposed in all of the Ti–Ti pairs at 3.95 Å and all at 11.85 Å", "energy_meV_per_magnetic_atom": -0.2}, {"order": "parallel spins", "energy_meV_per_magnetic_atom": 0}]}, "structure": {"cell": {"a": 3.954, "c": 11.85}, "sites": [["Hf", "2g", 0, 0, 0.3299], ["Ti", "1a", 0, 0, 0], ["Pd", "1c", 0.5, 0.5, 0], ["Pd", "2e", 0, 0.5, 0.5], ["Pd", "2h", 0.5, 0.5, 0.3317], ["Pd", "4i", 0, 0.5, 0.1627]], "relaxed_in": "r²SCAN", "starting_structure": "a calculated one from the Alexandria database"}, "ground_state": {"method": "r²SCAN", "program": "dft", "energy_above_hull_meV_per_atom": 12}, "notes_on_the_results": {"notes": ["By their coarse meshes of k-points, the list's energies can be several meV off.", "The magnetic order is undecided, since the lowest states are too close to rank with confidence. The values are for one of them. DFT often gives a metal weak moments that the real one lacks, so this one's may not be real.", "This is the lowest state found from seven collinear starts. The list's distances and energies, per Ti, are from rougher runs with fewer k-points, on the structure relaxed from parallel spins. With the full k-points, and relaxed only where that promised a gain, the best other state lies 0.3 meV per Ti higher. The list leaves out the state without moments, which lies at +16.3."]}}